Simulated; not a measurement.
{"formula": "Li6O(AsO4)I", "space_group": "F-43m", "property": "spin–orbit splittings at the band edges", "method": {"name": "r²SCAN with spin–orbit coupling", "program": "dft", "known_error": "In our tests on 11 semiconductors with no atom heavier than tellurium, r²SCAN's split-off energies were typically 5% under the measured ones (in Carrier and Wei, arXiv:cond-mat/0403409), while its gaps are usually too narrow, and its spin splittings have had only one test against measurement (Sakano et al., arXiv:1205.3005)."}, "notes": ["The bands, and so the gap, were made self-consistent with spin–orbit coupling, with no atom moved.", "Coordinates of k are in the reciprocal axes of the conventional cell.", "The remaining notes are on the crystal's structure and ground state.", "The gap in r²SCAN is typically 20 to 30% too narrow, by our tests."], "caution": "The crystal's structure or ground state is in some doubt; see the notes after the results.", "structure": {"cell": {"a": 8.552}, "sites": [["Li", "24f", 0.2325, 0, 0], ["As", "4c", 0.25, 0.25, 0.25], ["O", "4a", 0, 0, 0], ["O", "16e", 0.3643, 0.3643, 0.3643], ["I", "4d", 0.75, 0.75, 0.75]], "relaxed_in": "r²SCAN", "starting_structure": "a calculated one, made by putting other elements into a structure from the Materials Project or the Crystallography Open Database and relaxing it with the learned potential PET-OMat"}, "values": {"r²SCAN_gap_without_the_coupling_eV": 4.4, "r²SCAN_gap_with_the_coupling_eV": 4.31, "valence_top_at": "near k = (0.92, 0.5, 0)", "conduction_bottom_at": "Γ", "valence_spin_splitting_meV": 28, "conduction_spin_splitting_meV": 0, "conduction_spin_splitting_coefficient_α_eV_Å": "under 0.05"}, "ground_state": {"method": "r²SCAN", "program": "dft", "energy_above_hull_meV_per_atom": 23, "magnetic_order": "none"}, "notes_on_the_results": {"notes": ["Without the coupling, neither edge is a threefold level that lies clear of the other bands, so no split-off energy is given.", "Spins at the valence edge: the band's two branches lie 28 meV apart. The edge is a valley away from the k-points at which time reversal makes them meet, so it has no linear coefficient.", "Spins at the conduction edge: the band's two branches lie within 1 meV of each other. Near Γ they have no splitting that is linear in k, or one with a coefficient under 0.05 eV Å.", "The remaining notes are on the crystal's structure and ground state.", "The competing phase LiI in space group P6_3mc has its ions in tetrahedra, and isn't the usual form, which is rock salt."]}, "run_times": {"this_property": ["r²SCAN+SOC single point with band energies (13 atoms, 4×4×4 k-mesh, with a search for the band edges over many further k-points): 20 s on 16 vCPUs (Intel Xeon)."]}}